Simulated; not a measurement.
{"formula": "La2CuTiO6", "space_group": "P2_1/c", "property": "phonon spectrum", "method": {"name": "harmonic phonons by finite displacements in r²SCAN", "program": "Our DFT code for the forces and phonopy 4.13 for the interpolation, with our own scripts for the force constants and sums", "known_error": "In our tests of r²SCAN, 11 of 136 crystals with a measured structure had an imaginary mode, and in 7 crystals whose lowest mode was at 20i to 73i cm⁻¹, VASP's lay within 9 cm⁻¹ of it."}, "notes": ["The force constants are from frozen waves at 8 distinct wavevectors, on a superlattice that is at least 11 Å across.", "Its magnetic state has less symmetry than its space group, as has any distortion that comes with it, which can split modes, and where it makes two kinds of one named point, the softer is listed.", "The LO–TO splitting is from Born charges and ε∞ found by perturbation theory in our DFT code with PBEsol+U, on the crystal as relaxed in PBEsol+U, with a U of 7 eV on Cu, so the longitudinal modes and the highest frequency are less sure than the rest.", "The zone's boundary is listed only where a wave doubles the cell.", "The dispersion's lines are in the reciprocal axes of the conventional cell, and run from Γ up to the wave that doubles the primitive cell. A point with * is interpolated, which is least sure for the lowest branches, and can make a real mode imaginary. At ζ = 0 the longitudinal modes have their shift for that direction.", "A negative frequency is an imaginary one.", "Wavevectors q are in the reciprocal axes of the conventional cell.", "The remaining notes are on the crystal's structure and ground state.", "r²SCAN can choose the wrong magnetic order, or give one to a crystal that really has none."], "caution": "Some of these results are doubtful; see the notes after them.", "values": {"has_imaginary_modes": true, "most_imaginary_frequency_cm-1": -147, "most_imaginary_at": "q = (1/2, 0, 0)", "highest_frequency_cm-1": 692, "optical_frequencies_at_gamma_cm-1": [83, 88, 89, 94, 100, 127, 140, 141, 149, 151, 154, 156, 159, 166, 175, 181, 181, 186, 190, 192, 204, 206, 250, 252, 271, 274, 280, 297, 298, 300, 315, 331, 331, 335, 340, 341, 348, 350, 364, 370, 412, 419, 423, 433, 439, 470, 477, 486, 489, 499, 506, 514, 525, 537, 616, 666, 691], "frequencies_at_zone_boundary_cm-1": {"q = (1/2, 0, 0)": [-147, -139, 73, 79, 89, 94, 98, 99, 101, 102, 112, 113, 118, 120, 161, 166, 175, 184, 192, 196, 198, 204, 221, 225, 228, 240, 241, 242, 247, 264, 266, 275, 277, 311, 314, 318, 323, 342, 366, 370, 375, 376, 397, 409, 414, 421, 462, 469, 469, 474, 499, 506, 514, 524, 525, 526, 625, 639, 684, 686], "q = (1/2, 0, 1/2)": [-143, -143, 75, 75, 81, 81, 93, 93, 107, 107, 121, 121, 135, 135, 161, 161, 170, 170, 179, 179, 188, 188, 218, 218, 239, 239, 247, 248, 264, 264, 276, 276, 292, 292, 320, 320, 342, 342, 355, 355, 387, 387, 399, 399, 413, 413, 462, 462, 483, 483, 501, 501, 523, 523, 529, 529, 618, 618, 680, 680], "q = (0, 1/2, 1/2)": [-140, -140, 76, 76, 79, 79, 96, 96, 97, 97, 113, 113, 131, 131, 174, 174, 181, 181, 195, 195, 197, 197, 223, 223, 238, 238, 248, 248, 248, 248, 306, 306, 308, 308, 314, 314, 332, 332, 371, 371, 386, 386, 403, 403, 412, 412, 460, 460, 473, 473, 494, 494, 502, 502, 528, 528, 633, 633, 683, 683], "q = (0, 1/2, 0)": [-137, -137, 78, 78, 84, 84, 88, 88, 114, 114, 118, 118, 126, 126, 166, 166, 168, 168, 178, 178, 198, 198, 223, 223, 242, 242, 249, 249, 265, 265, 290, 290, 312, 312, 320, 320, 345, 345, 353, 353, 393, 393, 400, 400, 415, 415, 455, 455, 481, 481, 493, 493, 518, 518, 530, 530, 615, 615, 678, 678], "q = (1/2, 1/2, 1/2)": [58, 58, 82, 82, 98, 98, 100, 100, 109, 109, 144, 144, 147, 147, 150, 150, 165, 165, 194, 194, 216, 216, 219, 219, 245, 245, 263, 263, 267, 267, 279, 279, 316, 316, 336, 336, 349, 349, 378, 378, 381, 381, 403, 403, 438, 438, 455, 455, 487, 487, 497, 497, 527, 527, 550, 550, 591, 591, 673, 673], "q = (0, 0, 1/2)": [68, 68, 70, 70, 102, 102, 112, 112, 124, 124, 129, 129, 153, 153, 158, 158, 176, 176, 186, 186, 195, 195, 211, 211, 230, 230, 240, 240, 291, 291, 297, 297, 306, 306, 322, 322, 340, 341, 353, 354, 367, 367, 419, 419, 422, 422, 467, 467, 478, 478, 481, 481, 501, 501, 511, 511, 633, 636, 686, 686], "q = (1/2, 1/2, 0)": [70, 70, 78, 78, 93, 93, 98, 98, 110, 110, 134, 134, 150, 150, 153, 153, 195, 195, 208, 208, 215, 215, 230, 230, 232, 232, 250, 250, 255, 255, 290, 290, 312, 312, 323, 323, 358, 358, 380, 380, 391, 391, 395, 395, 442, 442, 460, 460, 481, 481, 496, 496, 520, 520, 531, 531, 617, 617, 677, 677]}, "dispersion_cm-1": {"(ζ, 0, 0)": {"ζ = 0": [0, 0, 0, 83, 88, 91, 95, 100, 127, 141, 144, 149, 151, 154, 159, 159, 169, 175, 181, 186, 190, 192, 203, 206, 231, 250, 252, 274, 279, 293, 297, 298, 300, 316, 331, 335, 340, 341, 347, 350, 360, 364, 412, 419, 423, 433, 439, 470, 477, 481, 486, 489, 499, 506, 525, 527, 616, 627, 666, 691], "ζ = 1/4*": [-69, 50, 80, 86, 89, 90, 95, 101, 107, 121, 124, 127, 132, 137, 154, 163, 169, 174, 179, 182, 192, 196, 205, 226, 231, 241, 247, 253, 271, 273, 287, 288, 291, 303, 309, 328, 330, 336, 351, 361, 371, 371, 410, 416, 416, 419, 464, 468, 474, 480, 490, 502, 505, 517, 524, 526, 624, 625, 677, 690], "ζ = 1/2": [-147, -139, 73, 79, 89, 94, 98, 99, 101, 102, 112, 113, 118, 120, 161, 166, 175, 184, 192, 196, 198, 204, 221, 225, 228, 240, 241, 242, 247, 264, 266, 275, 277, 311, 314, 318, 323, 342, 366, 370, 375, 376, 397, 409, 414, 421, 462, 469, 469, 474, 499, 506, 514, 524, 525, 526, 625, 639, 684, 686]}, "(0, ζ, 0)": {"ζ = 0": [0, 0, 0, 83, 88, 89, 95, 100, 127, 140, 141, 149, 153, 154, 156, 159, 166, 177, 181, 181, 190, 192, 204, 205, 249, 250, 271, 271, 279, 280, 297, 298, 308, 315, 331, 332, 335, 340, 341, 348, 364, 370, 400, 419, 423, 433, 439, 456, 470, 477, 489, 499, 506, 514, 525, 537, 616, 623, 666, 691], "ζ = 1/4*": [-68, 50, 60, 72, 88, 89, 102, 104, 112, 114, 127, 130, 135, 138, 157, 161, 164, 164, 181, 182, 194, 194, 204, 216, 235, 254, 261, 264, 269, 273, 292, 298, 306, 310, 320, 322, 335, 341, 346, 347, 377, 392, 401, 410, 418, 427, 446, 457, 468, 482, 498, 499, 507, 519, 524, 535, 615, 619, 668, 688], "ζ = 11/24*": [-137, -131, 77, 77, 84, 84, 88, 89, 112, 115, 117, 119, 126, 127, 164, 166, 167, 169, 176, 182, 198, 198, 220, 226, 237, 244, 250, 250, 265, 266, 290, 291, 311, 312, 319, 320, 344, 345, 352, 352, 390, 395, 400, 401, 413, 417, 454, 456, 480, 482, 492, 494, 516, 519, 529, 531, 615, 615, 676, 680], "ζ = 1/2": [-137, -137, 78, 78, 84, 84, 88, 88, 114, 114, 118, 118, 126, 126, 166, 166, 168, 168, 178, 178, 198, 198, 223, 223, 242, 242, 249, 249, 265, 265, 290, 290, 312, 312, 320, 320, 345, 345, 353, 353, 393, 393, 400, 400, 415, 415, 455, 455, 481, 481, 493, 493, 518, 518, 530, 530, 615, 615, 678, 678]}, "(0, 0, ζ)": {"ζ = 0": [0, 0, 0, 83, 88, 89, 95, 100, 127, 141, 149, 149, 151, 154, 156, 159, 175, 181, 181, 183, 186, 190, 192, 206, 207, 250, 252, 274, 280, 297, 298, 300, 304, 318, 331, 335, 340, 341, 342, 350, 364, 370, 412, 419, 423, 433, 439, 462, 473, 477, 486, 489, 499, 506, 514, 525, 616, 647, 666, 691], "ζ = 1/4*": [38, 39, 72, 85, 86, 94, 98, 99, 119, 132, 141, 150, 150, 155, 157, 160, 173, 181, 184, 188, 189, 194, 199, 203, 214, 243, 248, 263, 277, 293, 298, 305, 305, 310, 326, 331, 338, 341, 349, 352, 366, 367, 414, 421, 422, 428, 448, 469, 475, 477, 484, 490, 492, 506, 512, 519, 622, 643, 673, 691], "ζ = 1/2": [68, 68, 70, 70, 102, 102, 112, 112, 124, 124, 129, 129, 153, 153, 158, 158, 176, 176, 186, 186, 195, 195, 211, 211, 230, 230, 240, 240, 291, 291, 297, 297, 306, 306, 322, 322, 340, 341, 353, 354, 367, 367, 419, 419, 422, 422, 467, 467, 478, 478, 481, 481, 501, 501, 511, 511, 633, 636, 686, 686]}}, "density_of_states": {"bin_width_cm-1": 40, "percent_of_modes": [0, 5, 11, 8, 11, 7, 9, 7, 7, 6, 5, 6, 7, 4, 0, 3, 1, 2], "percent_imaginary": 1.0}, "mean_frequency_cm-1": null, "zero_point_energy_meV_per_atom": null, "vibrational_entropy_J_per_K_mol_atoms": null, "isochoric_heat_capacity_J_per_K_mol_atoms": null}, "structure": {"cell": {"a": 5.614, "b": 5.741, "c": 9.453, "beta": 126.06}, "sites": [["La", "4e", 0.257, 0.0464, 0.7497], ["Cu", "2a", 0, 0, 0], ["Ti", "2d", 0.5, 0, 0.5], ["O", "4e", 0.1703, 0.0212, 0.2482], ["O", "4e", 0.262, 0.6917, 0.0413], ["O", "4e", 0.3492, 0.2199, 0.0423]], "relaxed_in": "r²SCAN", "starting_structure": "a calculated one from the Materials Project"}, "ground_state": {"method": "r²SCAN", "program": "our DFT code", "energy_above_hull_meV_per_atom": 29, "magnetic_order": "antiferromagnetic"}, "notes_on_the_results": {"notes": ["There are imaginary modes at 4 of the 8 wavevectors that were calculated. The lowest calculated mode is 147i cm⁻¹ at q = (1/2, 0, 0). It has 96% of its kinetic energy on O, and moves the atoms mostly along b. O moves furthest. So the crystal would distort at 0 K, unless zero-point motion prevents it. Heat can make such a structure stable, which harmonic phonons can't show.", "The optical frequencies at Γ are without the shift of the longitudinal modes, which takes none above the highest.", "The sums over the modes don't count as values, since they need every mode to be real. With every imaginary mode, which is 1.0% of all, taken as a real one of the same size, the sums over the zone give a mean frequency of 300 cm⁻¹, a zero-point energy of 55.8 meV per atom, and at 298 K an entropy of 22.9 and a heat capacity of 20.4 J/(K·mol of atoms). The lowest gap in the spectrum runs from 550 to 591 cm⁻¹.", "The forces are those of its calculated antiferromagnetic order at 0 K.", "The remaining notes are on the crystal's structure and ground state.", "In rougher runs, whose k-points may differ, another magnetic order lies only 0.2 meV per Cu above the one that is given, and has a gap in r²SCAN that is about 0.3 eV wider.", "Without a U, the gap in r²SCAN of a compound with moments on an open d shell can be several times too narrow."]}, "run_times": {"this_property": ["Our DFT code, r²SCAN single point, 271 runs (spin-polarised): from 64 s (40 atoms, 128 k-points) to 8.3 min (80 atoms, 64 k-points) on 16 vCPUs, summing to 12 h.", "Our DFT code, PBEsol+U single point, 2 runs (40 atoms, 18 k-points, spin-polarised): 30 to 43 s each on 4 vCPUs (AMD EPYC).", "Our DFT code, PBEsol+U single point (40 atoms, 80 k-points, spin-polarised): 42 s on 16 vCPUs (AMD EPYC).", "Our DFT code, PBEsol+U search for the lowest filling of the orbitals (40 atoms, 9 k-points, spin-polarised, light settings): 3.6 min on 4 vCPUs (AMD EPYC).", "Our DFT code, PBEsol+U relaxation (40 atoms, 18 k-points, spin-polarised, 8 steps): 38 s on 16 vCPUs (AMD EPYC).", "Our DFT code, PBEsol+U single point with band energies, 3 runs (40 atoms, 80 k-points, spin-polarised): from 42 s (bands at 15 k-points) to 76 s (bands at 38 k-points) on 16 vCPUs (AMD EPYC), summing to 3.2 min.", "Our DFT code, PBEsol+U DFPT permittivity and Born charges with their ground state (40 atoms, 32 k-points, further k-points of its own for the field's response, spin-polarised): 2.1 min on 16 vCPUs (AMD EPYC).", "phonopy, phonon spectrum and thermal properties from given force constants (20 atoms): 6 s on 4 vCPUs (AMD EPYC).", "phonopy, phonon density of states from given force constants (20 atoms): 3 s on 4 vCPUs (AMD EPYC).", "phonopy, phonon dispersion from given force constants (20 atoms): 2 s on 4 vCPUs (AMD EPYC).", "Together these used 195 vCPU-hours."]}}